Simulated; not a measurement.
{"formula": "Cs3KMn2Br8", "space_group": "P-3m1", "property": "magnetic ordering temperature, exchange couplings and magnons", "method": {"name": "r²SCAN+U+rVV10 (U = 1.7 eV on Mn) fit to collinear orders' energies, with a classical Monte Carlo", "program": "The DFT code and UppASD 6.0.2", "known_error": "On oxides and fluorides with a U it was mostly too low, and came within a quarter of the measured ordering temperature for 7 of 9 in our first test but only 1 of 11 in a second, where it gave 0.1 to 2 times the measured one, and it was far too high for a ferromagnetic iodide."}, "notes": ["These values belong to the calculated collinear order, which may well not be the real one, and another order would have others.", "The couplings are from the energies of collinear orders, with the relaxed crystal held. 10 runs were made, in cells of up to 28 atoms. The k-meshes have 9 to 18 points.", "The Curie–Weiss temperature is much rougher than an ordering temperature, and can have the wrong sign where couplings compete.", "A coupling's neighbours are the number of such pairs that an atom of its first site has, on average.", "With the same couplings, quantum spins S would have mean-field and Curie–Weiss temperatures (S + 1)/S times as large as these classical ones.", "With a U the couplings and magnons may still be too strong. Classical spins order too low, which can hide that in the temperature.", "The remaining notes are on the crystal's structure and ground state.", "In our tests on five chlorides and bromides, the gap in r²SCAN with a U was up to 1.5 eV too narrow.", "r²SCAN+U+rVV10 can choose the wrong magnetic order, or give one to a crystal that really has none."], "caution": "Some of these results are doubtful; see the notes after them.", "values": {"neel_temperature_K": null, "mean_field_temperature_K": null, "curie_weiss_temperature_K": -4.0, "model_keeps_the_order": null, "magnon_bandwidth_meV": null, "mean_spins_with_what_they_induce_μB": {"Mn": 5.0}, "chief_couplings": [{"pair": "Mn–Mn", "distance_Å": 5.95, "neighbours": 3, "spins": "67% opposed", "J_meV": -0.05}, {"pair": "Mn–Mn", "distance_Å": 7.79, "neighbours": 3, "spins": "67% opposed", "J_meV": -0.09}, {"pair": "Mn–Mn", "distance_Å": 7.87, "neighbours": 6, "spins": "67% opposed", "J_meV": -0.1}]}, "structure": {"cell": {"a": 7.867, "c": 10.172}, "sites": [["Cs", "1a", 0, 0, 0], ["Cs", "2d", "1/3", "2/3", 0.3882], ["K", "1b", 0, 0, 0.5], ["Mn", "2d", "1/3", "2/3", 0.8108], ["Br", "2d", "1/3", "2/3", 0.0509], ["Br", "6i", 0.1684, 0.8316, 0.7007]], "relaxed_in": "r²SCAN+U+rVV10 (U = 1.7 eV on Mn)", "starting_structure": "a calculated one from the Alexandria database"}, "ground_state": {"method": "r²SCAN+U+rVV10", "program": "dft", "energy_above_hull_meV_per_atom": 69, "magnetic_order": "antiferromagnetic"}, "notes_on_the_results": {"notes": ["They are fitted to E = −Σ J e·e over pairs of unit vectors, so a positive J favours parallel spins. There are 3 couplings, out to 7.9 Å, which take in those of longer bonds. The fit misses the energies by 0.02 meV per spin, where those energies span 0.68 meV per spin.", "All of one atom's couplings add up to: Mn +0.35 meV. In such a sum each counts as positive where it favours this order. In the model, parallel spins lie 0.69 meV per spin above this order, with the structure held.", "Cooled in UppASD, the model ends in a spiral or canted state, under 0.01 meV per spin below this order. That gain is 2.7% of the cooled state's energy. In that state the Mn–Mn pairs at 7.87 Å that are parallel in this order have a mean cosine of +0.12, and the Mn–Mn pairs at 7.87 Å that are opposed in this order have a mean cosine of −0.69. The gain is under twice what the fit misses its own energies by, so it doesn't show which state is really lower.", "In a classical Monte Carlo (UppASD) the cooled state orders at 0.41 K, against 1.4 K in mean field. Since that state isn't the collinear order that was calculated, neither of its temperatures is given as a value. In one direction the order has next to no stiffness, so the Monte Carlo's figure depends much on the shape of the sample that was simulated, and isn't given as a value."]}, "run_times": {"this_property": ["r²SCAN+U+rVV10 single point, 8 runs (28 atoms, spin-polarised): from 6 s (9 k-points) to 17 s (12 k-points) on 16 vCPUs, summing to 66 s.", "r²SCAN+U+rVV10 single point, 2 runs (14 atoms, 18 k-points, spin-polarised): 9 to 11 s each on 4 vCPUs (AMD EPYC).", "UppASD, classical Heisenberg Monte Carlo temperature scan with the model's ground state (4 spins and 24 couplings per cell, supercells of some thousands of spins): 86 s on 16 vCPUs (AMD EPYC).", "Together these used 42 vCPU-minutes."]}}